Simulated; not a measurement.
{"formula": "Rb2Li14Pb3O14", "space_group": "Immm", "property": "point defect", "of": {"defect": "Li on Pb's site", "site": ["Pb", "2c", 0.5, 0.5, 0]}, "method": {"name": "r²SCAN supercell at one k-point, searched from several starting structures in PBEsol, corrected for its size, and set against HSE06's band edges", "program": "VASP 6.6.1, with our DFT code for the band edges and the permittivity, and pydefect 0.10.1 for the correction"}, "notes": ["This Li has no valence electron left to give once the defect's charge is −3, so at +1 the further holes are on the host's atoms. Only the nearest neighbours are listed, so longer bonds may be left out.", "The remaining notes are on the crystal's structure and ground state.", "The gap in r²SCAN is typically 20 to 30% too narrow, by our tests."], "caution": "Some of these results are doubtful; see the notes after them.", "values": {"stable_charges": null, "transition_levels": null, "formation_energy_with_fermi_level_at_valence_band_top_eV": null, "formation_energy_with_fermi_level_in_mid_gap_eV": null}, "structure": {"cell": {"a": 7.27, "b": 7.958, "c": 12.837}, "sites": [["Rb", "4e", 0.2671, 0, 0], ["Li", "4g", 0, 0.3421, 0], ["Li", "8l", 0, 0.3547, 0.2688], ["Li", "16o", 0.2273, 0.344, 0.1345], ["Pb", "2c", 0.5, 0.5, 0], ["Pb", "4i", 0, 0, 0.228], ["O", "4f", 0.2048, 0.5, 0], ["O", "8l", 0, 0.187, 0.3728], ["O", "8l", 0, 0.2184, 0.1289], ["O", "8m", 0.2915, 0, 0.2497]], "relaxed_in": "r²SCAN", "starting_structure": "a calculated one from the Materials Project"}, "ground_state": {"method": "r²SCAN", "program": "our DFT code", "energy_above_hull_meV_per_atom": 0, "magnetic_order": "none"}, "notes_on_the_results": {"notes": ["Charges from +3 to −3 were calculated, in a supercell of 132 atoms whose images lie 10.8 Å apart. There, at one mean-value k-point, away from Γ, VASP relaxed 34 defect structures with PBEsol, and then, with r²SCAN, the best at each charge that the defect held. A relaxation stops, often at its first step in the second functional, once it is predicted to gain under 4 meV more in the first or 8 meV in the second, and that gain is counted. One that runs out of steps may have up to 50 meV left. The size correction (after Kumagai and Oba) uses a static permittivity of 8.5 to 14.4 by axis. Of two sites it is on the one that is lowest at a charge of −3, by 0.35 eV in PBEsol. Its other charges were started only there, and on another site its levels may differ.", "The band edges are HSE06's, by our DFT code, 3.4 eV apart. Aligned by the mean electrostatic potential, HSE06's valence-band top lies 0.65 eV below r²SCAN's, and its conduction-band bottom 0.22 eV above r²SCAN's, whose gap is 2.55 eV with the supercell's settings. These values leave out spin–orbit coupling, which widens the ground state's gap by 0.02 eV. Unless it is said below, a deep level stays put while those edges move, so its depth changes by that edge's shift.", "The defect's levels aren't settled, since at a charge of −1 a run didn't finish or didn't settle.", "The study goes on without counting those runs of the defect, so none of the numbers below is settled. As the Fermi level rises through the gap, the defect's charge goes from +2 to +1, then 0, then −2, then −3. (+2/+1) lies 0.42 eV above the valence-band top and 3.01 eV below the conduction-band bottom. (+1/0) lies 1.07 eV above the valence-band top and 2.35 eV below the conduction-band bottom. (0/−2) isn't settled: it comes out 1.73 eV above the valence-band top and 1.69 eV below the conduction-band bottom, but would move towards the trapped hole's level by as much as that one is too deep, divided by its change of charge. The crossing (0/−3) doesn't depend on that, and lies 2.05 eV above the valence-band top. (−2/−3) lies 2.68 eV above the valence-band top and 0.75 eV below the conduction-band bottom: its hole traps itself on a single O (one with 4 Li, 1 Pb and 2 Rb neighbours). That comes from the closed shell's own orbital, counted from the band edge, which avoids the self-interaction that spreads such a carrier. This level moves with that edge, so HSE06's shift is no part of its depth.", "At a charge of −3, it has 6 O at 2.19 to 2.30 Å, where Pb had 6 O at 2.15 to 2.21 Å. At a charge of 0, with one unpaired electron and 92% of the atoms' spin on three O, it has 5 O at 2.00 to 2.38 Å, where Pb had 6 O at 2.15 to 2.21 Å (of which 1 O is now 2.60 Å away), and lies 0.4 Å off the site, and one O atom has moved 1.6 Å off its site, and two O have formed a bond of 1.41 Å. At a charge of +1, it has 4 O at 1.93 to 1.98 Å, where Pb had 6 O at 2.15 to 2.21 Å (of which 2 O are now 2.47 to 2.69 Å away), and lies 0.6 Å off the site, and one O atom has moved 1.7 Å off its site, and two O have formed a bond of 1.46 Å. At a charge of +2, with one unpaired electron and 65% of the atoms' spin on three O, it has 4 O at 1.91 to 2.15 Å, where Pb had 6 O at 2.15 to 2.21 Å (of which 2 O are now 2.35 to 2.78 Å away), and lies 0.6 Å off the site, and one O atom has moved 1.7 Å off its site, and two O have formed a bond of 1.41 Å. At a charge of −2 the defect has the trapped hole. 76% of its orbital is on one O, with 7% on one Li nearby. The O's 4 bonds to Li, of 1.82 to 2.27 Å, lengthen by between 0.04 and 0.30 Å, its bond to Pb, of 2.25 Å, lengthens by 0.26 Å, and its 2 bonds to Rb, of 3.28 Å, shorten by 0.05 Å.", "Formation energy, not settled: 3.50 eV with the Fermi level in mid-gap (2.01 eV at the valence-band top and −0.63 eV at the conduction-band bottom), under the conditions of growth that favour the defect most, with chemical potentials, counted from the elements at 0 K, of −2.42 eV for Li and −1.98 eV for Pb, in equilibrium with O₂ gas at 1000 K and 1 bar, solid Rb₂Li₂PbO₄ from Alexandria and solid Li₂O from the Materials Project. Under the conditions that favour it least, it costs 0.75 eV more. Where the energy is below zero, the defect would form until it had moved the Fermi level.", "At a charge of −1 the defect can capture a hole from the valence-band top, which frees 1.76 eV. Its luminescence isn't settled, since its levels aren't, so these numbers are only for information. The atoms then move, by 4.7 amu^½ Å in mass-weighted distance, and give 0.96 eV to phonons, so the emission peaks at 0.79 eV. Of that relaxation, 0.30 eV is the correction for the cell's size, mostly for the ions' polarisation beyond it. The motion and its forces are only those within the cell. By the forces that set off that motion, the phonons' mean energy is 38 meV, and so the Huang–Rhys factor is 25. That makes the band 0.45 eV wide at half its height in the cold, and 0.57 eV at 300 K. The two states' parabolas cross 0.16 eV up, which is the classical barrier to capture without light. Any error in HSE06's gap passes into these energies. This capture is at the level (0/−1), 1.76 eV above the valence-band top and 1.67 eV below the conduction-band bottom. That isn't among the levels above, since the state at a charge of −1 misses being stable by 0.02 eV where it comes nearest. In that state, it has 6 O at 2.12 to 2.28 Å, where Pb had 6 O at 2.15 to 2.21 Å, and 2 O atoms have moved 0.9 to 1.0 Å off their sites, and two O have formed a bond of 1.54 Å.", "At a charge of −1 at least one starting structure didn't settle, or rearranged the whole cell, and is left out."], "on_the_method": {"known_error": "This sort of defect wasn't checked systematically, but donors' levels deeper than 0.1 eV were 0.4 eV from measured ones on average, and anion vacancies' 0.6 eV; formation energies were 0.5 eV off for Schottky and Frenkel pairs, nearly all in halides, and a like calculation of neutral oxygen vacancies was 0.8 eV off."}}, "run_times": {"this_property": ["Our DFT code, r²SCAN single point (33 atoms, 32 k-points): 19 s on 4 vCPUs (AMD EPYC).", "Our DFT code, HSE06 single point with band energies (33 atoms, 32 k-points, bands at 2 k-points): 2.3 min on 16 vCPUs (AMD EPYC).", "Our DFT code, r²SCAN single point with band energies (33 atoms, 4×4×4 k-mesh, bands at 4 k-points): 7 s on 16 vCPUs (AMD EPYC).", "Our DFT code, r²SCAN DFPT Γ-point phonons, permittivity and Born charges with their ground state (33 atoms, 48 k-points, further k-points of its own for the field's response): 89 s on 16 vCPUs (AMD EPYC).", "pydefect, finite-size charge corrections, 46 runs: 2 to 9 s each on 4 vCPUs (AMD EPYC), summing to 2.2 min.", "Its runs, timed or not, include those on the perfect crystal, and any on an element, but not those behind its hull of competing phases."]}}